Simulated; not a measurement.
{"formula": "EuNiIO6", "space_group": "P312", "property": "electric field gradients and quadrupole couplings", "method": {"name": "r²SCAN", "program": "our DFT code", "known_error": "In our tests on 74 crystals, none a known magnet or with a U, 83 quadrupole couplings lay typically 10% from the measured ones, but small ones can be far off, and in four salts with nearly degenerate d orbitals Fe's Mössbauer splittings were mostly 1.6 to 3 times too large."}, "notes": ["The gradients are for atoms at rest. Vzz is the tensor's principal value of largest size. A coupling is the size of eQVzz/h, for the isotope's tabulated quadrupole moment Q (Stone, IAEA, INDC(NDS)-0833, 2021).", "Spin–orbit coupling is left out, which can move the gradients at and beside Eu and I. In our tests it moved some heavy elements' by next to nothing, and Bi's in Bi₂Se₃ by over half.", "The gradient at Ni is less sure than the known error says. In our repeats of gradients over 0.3 × 10²¹ V/m² that passed our other checks, our DFT code's and VASP's sizes differed by over a quarter at 17 of 48 sites of Ni and 12 of 44 of Ir, against 4% of all others.", "The remaining notes are on the crystal's structure and ground state.", "r²SCAN can make the volume of a compound of divalent Eu 5% too small. It also binds trivalent Eu too weakly, by about 0.6 eV for each Eu atom beyond its usual error, in our test against measurement.", "r²SCAN can give a metal moments that are too large, or that the real one lacks, and can choose the wrong order."], "caution": "Some of these results are doubtful; see the notes after them.", "structure": {"cell": {"a": 5.136, "c": 5.04}, "sites": [["Eu", "1a", 0, 0, 0], ["Ni", "1d", "1/3", "2/3", 0.5], ["I", "1f", "2/3", "1/3", 0.5], ["O", "6l", 0.3761, 0.0199, 0.7121]], "relaxed_in": "r²SCAN", "starting_structure": "a guess, made by putting other elements into another crystal's structure, and relaxing or resizing it with learned potentials"}, "values": {"sites": {"Eu": {"Vzz_1e21_V_per_m2": null}, "Ni": {"Vzz_1e21_V_per_m2": 1.26, "asymmetry": 0.05, "isotope": "61Ni", "quadrupole_coupling_size_MHz": 4.94, "highest_NQR_line_MHz": 2.47}, "I": {"Vzz_1e21_V_per_m2": 1.58, "asymmetry": 0.59, "Vzz_axis": "at 51° to its shortest bond (to O)", "isotope": "127I", "quadrupole_coupling_size_MHz": 26.2, "highest_NQR_line_MHz": 7.42}, "O": {"Vzz_1e21_V_per_m2": 13.3, "asymmetry": 0.42, "isotope": "17O", "quadrupole_coupling_size_MHz": 8.25, "highest_NQR_line_MHz": 2.4}}}, "ground_state": {"method": "r²SCAN", "program": "our DFT code", "energy_above_hull_meV_per_atom": 0, "magnetic_order": "ferromagnetic", "kind_of_order_is_decided_in_this_method": false}, "notes_on_the_results": {"notes": ["In 10²¹ V/m², Vzz comes out as −9.5 (asymmetry 0.10) at Eu. That isn't given as a value, since the f shell isn't half full, and this calculation can't be relied on for which of its orbitals are filled.", "By Löwdin's projections, I's p orbital along the axis of Vzz holds 0.82 electrons, and the two across it 0.83 each on average. These counts move charge from anions to cations, so they compare only between sites with like neighbours, and to about 0.03 electron. In our tests an imbalance of under 0.2 electron followed the gradient poorly.", "At Ni and O, a coarser mesh of k-points may change the gradient by up to a quarter, or by 0.04 × 10²¹ V/m² where it is small.", "The gradients are those of the magnetic state, whose order, uneven filling of the orbitals or slight distortion can give a site a gradient or an asymmetry that the structure's symmetry forbids. Where it makes a site's atoms differ, the largest is given. Vzz runs from +12.8 to +13.3 at O. An NQR line leaves out the hyperfine field of that order, which would split it.", "The remaining notes are on the crystal's structure and ground state.", "Its Eu has a moment of about 6 μB, which marks it as trivalent, or nearly so. The real trivalent ion has no moment in its ground state, since its orbital moment, which is left out here, cancels its spin. r²SCAN also puts its one empty majority-spin 4f level at or just above the Fermi level, which closes any real gap or makes it far too narrow.", "The magnetic order is undecided, since the lowest states are too close to rank with confidence.", "A distortion to a lower symmetry strains the crystal by up to 0.9% and shifts atoms by up to 0.02 Å, which is averaged out in the structure that is given.", "r²SCAN puts europium's filled 4f states too high, which often closes a gap, and then makes its magnetic order unreliable. In that functional the crystal's electrons nearly fill whole bands, so the real one may well be a semiconductor."]}, "run_times": {"this_property": ["Our DFT code, r²SCAN single point with electric field gradients, 2 runs (9 atoms, spin-polarised): 4.2 min (1,617 k-points) and 10 min (3,456 k-points) on 16 vCPUs (Intel Xeon).", "Our DFT code, r²SCAN single point (9 atoms, 800 k-points, spin-polarised): 3.0 min on 16 vCPUs (Intel Xeon).", "Together these used 4.6 vCPU-hours."]}}